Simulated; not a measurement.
{"formula": "Li3CrF6", "space_group": "C2/c", "property": "orbital make-up of the electronic states", "method": {"name": "r²SCAN+U (U = 1 eV on Cr), with Löwdin's projections of the states", "program": "our DFT code", "known_error": "In our tests on eleven compounds of Cr to Ni, VASP's U, which acts on other orbitals than our DFT code's, gave the d states 1 to 9 points more of the valence edge, in one made the lowest empty state another band's, and moved the d states' centre up by up to 0.4 eV and the anion's p down by up to 0.6 in the five where those were compared, while another choice of orbitals often changes a share by 10 to 60% of itself."}, "notes": ["Our DFT code projects the states on free atoms' orbitals, made orthogonal by Löwdin's method, and our own script averages over energy, so counts and shares are approximate.", "A shell's centre is the mean energy of the middle 80% of its filled states, over all its element's atoms, and its marks are the means around their 10% and 90% points. Its count includes its share of the bonds, so a formally empty shell has one too.", "What a shell has below the lowest energy that is counted, as in the 2s bands of N, O and F, is left out, so its count can be short.", "Energies are from the valence-band top, and states are counted down to −12 eV. A shell may have gaps between its marks, so its centre is a mean and needn't be a level. Weight in a distant band can pull a mark far out, and the centre too.", "The U lowers the filled states of the shell that it acts on and raises the empty ones, so these figures depend on its size.", "The shares of the highest filled and the lowest empty state are means over any states that are degenerate with them. Those within 0.3 eV can differ, since a flatter band nearby can outweigh that state.", "The rest of the states lies in shells that aren't named, such as most elements' outer s, or in no orbital, as between the atoms. Most metals' empty p shells aren't projected on, so their neighbours' counts and shares take in part of that weight.", "The remaining notes are on the crystal's structure and ground state.", "In our tests on five chlorides and bromides, the gap in r²SCAN with a U was up to 1.5 eV too narrow. We have tested no fluoride, whose gap may be several eV too narrow.", "r²SCAN+U can choose the wrong magnetic order, or give one to a crystal that really has none."], "caution": "The crystal's structure or ground state is in some doubt; see the notes after the results.", "values": {"filled_shells": {"Cr 3d": {"electrons_per_atom": 3.9, "centre_eV": -2.08, "lower_mark_eV": -5.1, "upper_mark_eV": -0.1}, "F 2p": {"electrons_per_atom": 5.7, "centre_eV": -3.69, "lower_mark_eV": -5.1, "upper_mark_eV": -2.5}}, "shares_within_0.3_eV_of_the_valence_band_top_percent": {"Cr 3d": 70, "F 2p": 27, "the rest": 4}, "shares_within_0.3_eV_of_the_conduction_band_bottom_percent": {"Cr 3d": 74, "F 2p": 20, "the rest": 6}, "shares_of_the_highest_filled_state_percent": {"Cr 3d": 65, "F 2p": 32, "the rest": 3}, "shares_of_the_lowest_empty_state_percent": {"Cr 3d": 76, "F 2p": 18, "the rest": 7}, "other_spins_edge_below_the_valence_band_top_eV": 2.14, "other_spins_edge_above_the_conduction_band_bottom_eV": 0.85, "top_and_bottom_have_opposite_spins": false}, "structure": {"cell": {"a": 14.241, "b": 8.577, "c": 9.935, "beta": 95.62}, "sites": [["Li", "4e", 0, 0.1858, 0.25], ["Li", "8f", 0.0203, 0.3482, 0.5318], ["Li", "8f", 0.1417, 0.1505, 0.7705], ["Li", "8f", 0.1682, 0.2967, 0.0495], ["Li", "8f", 0.2023, 0.1427, 0.4322], ["Cr", "4a", 0, 0, 0], ["Cr", "8f", 0.1622, 0.4975, 0.2926], ["F", "8f", 0.0731, 0.166, 0.4336], ["F", "8f", 0.0738, 0.0055, 0.1696], ["F", "8f", 0.0776, 0.163, 0.9379], ["F", "8f", 0.0804, 0.4905, 0.9345], ["F", "8f", 0.091, 0.3387, 0.193], ["F", "8f", 0.0971, 0.3408, 0.6918], ["F", "8f", 0.232, 0.3376, 0.8858], ["F", "8f", 0.24, 0.3432, 0.3903], ["F", "8f", 0.2497, 0.4785, 0.1566]], "relaxed_in": "r²SCAN+U (U = 1 eV on Cr)", "starting_structure": "a calculated one from the Materials Project"}, "ground_state": {"method": "r²SCAN+U", "program": "our DFT code", "energy_above_hull_meV_per_atom": 0, "magnetic_order": "ferromagnetic", "kind_of_order_is_decided_in_this_method": false}, "notes_on_the_results": {"notes": ["The remaining notes are on the crystal's structure and ground state.", "The magnetic order is undecided, since the lowest states are too close to rank with confidence."]}, "run_times": {"this_property": ["Our DFT code, r²SCAN+U single point with density of states (60 atoms, 48 k-points, 384-point k-mesh for the density of states, spin-polarised): 6.5 min on 16 vCPUs (AMD EPYC)."]}}